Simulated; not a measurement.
{"formula": "TiPt3Ga", "space_group": "C2/c", "property": "electric field gradients and quadrupole couplings", "method": {"name": "r²SCAN", "program": "dft", "known_error": "These runs use's own PAW data, which differ from the ground state's."}, "notes": ["The gradients are for atoms at rest. Vzz is the tensor's principal value of largest size. A coupling is the size of eQVzz/h, for the isotope's tabulated quadrupole moment Q (Stone, IAEA, INDC(NDS)-0833, 2021). A site's number counts its element's sites in the structure's order.", "Spin–orbit coupling is left out, which can move the gradients at and beside Pt. In our tests it moved some heavy elements' by next to nothing, and Bi's in Bi₂Se₃ by over half."], "caution": "Some of these results are doubtful; see the notes after them.", "structure": {"cell": {"a": 4.635, "b": 14.511, "c": 4.633, "beta": 105.19}, "sites": [["Ti", "4e", 0, 0.1456, 0.25], ["Pt", "4e", 0, 0.5596, 0.25], ["Pt", "4e", 0, 0.7507, 0.25], ["Pt", "4e", 0, 0.9442, 0.25], ["Ga", "4e", 0, 0.3564, 0.25]], "relaxed_in": "r²SCAN", "starting_structure": "a calculated one from the Alexandria database"}, "values": {"sites": {"Ti": {"Vzz_1e21_V_per_m2": -1.54, "asymmetry": 0.72, "isotope": "49Ti", "quadrupole_coupling_size_MHz": 9.22, "highest_NQR_line_MHz": 1.87}, "Pt1": {"Vzz_1e21_V_per_m2": 10.8, "asymmetry": 0.19, "Vzz_axis": "at 45° to its shortest bond (to Ga)"}, "Pt2": {"Vzz_1e21_V_per_m2": 8.72, "asymmetry": 0.85, "Vzz_axis": "at 46° to its shortest bond (to Ti)"}, "Pt3": {"Vzz_1e21_V_per_m2": 12.9, "asymmetry": 0.46, "Vzz_axis": "at 43° to its shortest bond (to Ga)"}, "Ga": {"Vzz_1e21_V_per_m2": 1.93, "asymmetry": 0.71, "isotope": "69Ga", "quadrupole_coupling_size_MHz": 7.97, "highest_NQR_line_MHz": 4.31}}}, "ground_state": {"method": "r²SCAN", "program": "dft", "energy_above_hull_meV_per_atom": 37, "magnetic_order": "none"}, "notes_on_the_results": {"notes": ["By Löwdin's projections in the DFT code, Pt1's d orbitals hold 8.97 electrons, and dxy + dx²−y² − (dxz + dyz)/2 − dz² is +0.02, with z along the axis of Vzz; Pt2's d orbitals hold 8.98 electrons, and dxy + dx²−y² − (dxz + dyz)/2 − dz² is −0.06, with z along the axis of Vzz; Pt3's d orbitals hold 8.98 electrons, and dxy + dx²−y² − (dxz + dyz)/2 − dz² is +0.01, with z along the axis of Vzz. These counts move charge from anions to cations, so they compare only between sites with like neighbours, and to about 0.03 electron. A positive imbalance makes Vzz more positive, but uneven p orbitals, which aren't counted, often outweigh it.", "The gradient at Pt1, Pt2 and Pt3 is what is left of large parts that cancel.", "At Ti and Ga, a coarser mesh of k-points may change the gradient by up to a quarter, or by 0.04 × 10²¹ V/m² where it is small.", "We haven't compared a gradient at Pt1, Pt2 and Pt3 with measurement, so the known error doesn't cover it.", "Where the asymmetry is near 1, Vzz's sign and axis say little."]}, "run_times": {"this_property": ["r²SCAN single point with electric field gradients (10 atoms, 2,592 k-points): 1.7 min on 16 vCPUs (Intel Xeon).", "r²SCAN single point with electric field gradients on a coarser k-mesh as a check (10 atoms, 1,440 k-points): 28 s on 16 vCPUs (Intel Xeon).", "r²SCAN single point (10 atoms, 675 k-points): 20 s on 16 vCPUs (AMD EPYC).", "Together these used 39 vCPU-minutes."]}}